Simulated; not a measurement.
{"formula": "CuZn13", "space_group": "C2/m", "property": "Bader charges", "method": {"name": "r²SCAN, with Bader's analysis of the density", "program": "our DFT code", "known_error": "In our tests on over 100 crystals, our DFT code's and VASP's mean charges of an element differed by 0.01 e in the median, and by about 0.3 e at most, in perchlorates, where our DFT code's match a calculation with all the electrons."}, "notes": ["Sites are numbered by element in the order of the structure's list, and are given only where an element's atoms differ by 0.05 e or more.", "A Bader charge is not an oxidation state: in a salt it's usually smaller, and in an alloy it also counts how the atoms share the space.", "Our own script averages the atoms' charges, and gives any maximum of the density on a bond between two like atoms of a non-metal or metalloid to those atoms.", "Electrons between the atoms, as in an electride, count as an atom's unless the density has a maximum there."], "structure": {"cell": {"a": 10.724, "b": 7.372, "c": 5.111, "beta": 102.13}, "sites": [["Cu", "2a", 0, 0, 0], ["Zn", "2c", 0, 0, 0.5], ["Zn", "4i", 0.2193, 0, 0.8553], ["Zn", "4i", 0.3912, 0, 0.5783], ["Zn", "8j", 0.0849, 0.3076, 0.8302], ["Zn", "8j", 0.1758, 0.1784, 0.3079]], "relaxed_in": "r²SCAN", "starting_structure": "a calculated one, made by putting other elements into a structure from the Materials Project or the Crystallography Open Database and relaxing it with the learned potential PET-OMat"}, "values": {"mean_charges_e": {"Cu": -0.26, "Zn": 0.02}, "charges_of_unlike_sites_e": {"Zn1": -0.01, "Zn2": 0.05, "Zn3": -0.08, "Zn4": 0.07, "Zn5": 0.01}, "mean_basin_volumes_Å3": {"Cu": 12.7, "Zn": 14.2}}, "ground_state": {"method": "r²SCAN", "program": "our DFT code", "energy_above_hull_meV_per_atom": 28, "magnetic_order": "none"}, "run_times": {"this_property": ["Our DFT code, r²SCAN single point with Bader charges (14 atoms, 480 k-points): 30 s on 16 vCPUs (AMD EPYC)."]}}